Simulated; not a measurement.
{"formula": "CsSrTiBr6", "space_group": "P1", "property": "refractive index and optical absorption", "method": {"name": "r²SCAN+U+rVV10 by independent particles, moved to HSE06's gap, without excitons, local fields, phonons or spin–orbit coupling", "program": "dft", "known_error": "We have no test on magnets, and in our tests on 54 other crystals with direct gaps over 1.2 eV, it missed the refractive index measured below the gap by 3% on average."}, "notes": ["In a magnet one shift for all transitions is crude, and those within an ion's own shell, which colour many such crystals, are missing.", "The onsets share the error of HSE06's gap. In our tests on 44 magnetic insulators of 3d metals, HSE06 missed the measured gap, mostly an edge of absorption, by 0.7 eV on average, and was usually too wide.", "Coordinates of k are in the reciprocal axes of the conventional cell.", "The remaining notes are on the crystal's structure and ground state.", "In our tests on five chlorides and bromides, the gap in r²SCAN with a U was up to 1.5 eV too narrow.", "r²SCAN+U+rVV10 can choose the wrong magnetic order, or give one to a crystal that really has none.", "A U can give moments to a compound with one d electron that really has none, as it does the metal SrVO₃, and VO₂, whose ions really pair.", "With a U, an order of the d orbitals can distort a crystal far more than it really does."], "caution": "Some of these results are doubtful; see the notes after them.", "structure": {"cell": {"a": 6.347, "b": 7.287, "c": 7.326, "alpha": 60.75, "beta": 89.6, "gamma": 89.51}, "sites": [["Cs", "1a", 0, 0, 0], ["Sr", "1a", 0.3945, 0.3323, 0.3296], ["Ti", "1a", 0.2909, 0.6698, 0.6637], ["Br", "1a", 0.0474, 0.9969, 0.5344], ["Br", "1a", 0.0483, 0.5391, 0.4699], ["Br", "1a", 0.0493, 0.4701, 0.9964], ["Br", "1a", 0.5185, 0.3336, 0.7402], ["Br", "1a", 0.5212, 0.9123, 0.3359], ["Br", "1a", 0.5228, 0.7402, 0.9097]], "relaxed_in": "r²SCAN+U+rVV10 (U = 1.4 eV on Ti)", "starting_structure": "a calculated one from the Alexandria database"}, "values": {"refractive_index_at_long_wavelengths": 1.87, "electronic_permittivity": 3.5, "refractive_index_at_589_nm": 1.93, "refractive_index_at_589_nm_by_polarisation": {"at 21° from a": 1.9, "at 50° from b": 1.93, "at 29° from c": 1.96}, "birefringence_at_long_wavelengths": 0.049, "birefringence_at_589_nm": 0.06, "abbe_number": null, "onset_of_direct_absorption_at_1_per_μm_eV": 2.82, "onset_above_band_gap_eV": 0.18, "onset_of_direct_absorption_at_10_per_μm_eV": 3.99, "direct_absorption_at_589_nm_per_μm": 0, "efficiency_of_an_ideal_solar_cell_0.5_μm_thick_by_direct_absorption_percent": 3.2}, "ground_state": {"method": "r²SCAN+U+rVV10", "program": "dft", "energy_above_hull_meV_per_atom": 62, "magnetic_order": "ferromagnetic", "kind_of_order_is_decided_in_this_method": false}, "notes_on_the_results": {"notes": ["Every transition is moved up by 0.97 eV, which makes the least direct gap 2.66 eV, as in HSE06. That is also its band gap, to within 0.02 eV.", "The transition across r²SCAN+U+rVV10's least direct gap, at the zone-boundary point k = (0, 0, 0.5), is forbidden or nearly so: its Kane energy 2|p|²/m is under 0.01 eV. No transition at that point up to 3.0 eV higher has a mean Kane energy of 1 eV.", "Some polarisation reaches 1 per μm at 2.78 eV, but from 3.01 to 3.71 eV none does, and only at 3.84 eV do they all. The first polarisation lies at 22° from c and the last nearly perpendicular to the ab plane, 56° apart. In between, the strongest absorption falls back to 0.00 per μm, at 3.24 eV.", "Up to 10 eV, the mean ε₂, smoothed by 0.1 eV, has 6 peaks, of which the lowest in energy and the most prominent are 0.15 at 2.9 eV, 1.9 at 4.8 eV, 2.4 at 5.8 eV and 4.2 at 9.3 eV.", "The mean index rises by 0.0512 from 656 to 486 nm, for an Abbe number of 18.1, which doesn't count, since the crystal absorbs at or near those wavelengths.", "Sunlight (AM1.5G) offers 4.6 mA/cm² above the band gap of 2.64 eV, of which a film 500 nm thick on a mirror, with no reflection at its front, absorbs 1.5. With only the radiative loss of a perfect absorber with that gap, a film's efficiency would be 3.2%.", "A weaker band lies below the main absorption, and the onset at 1 per μm may be either's.", "The remaining notes are on the crystal's structure and ground state.", "The crystal's relaxation moved far from the starting structure.", "The crystal's relaxation began in space group P312 with 9 atoms in the primitive cell, and didn't keep that symmetry.", "The magnetic order is undecided, since the lowest states are too close to rank with confidence.", "The gap depends on the order: in r²SCAN+U+rVV10 and on the same k-points, another state, with opposed spins and no net moment, has a gap that is 0.07 eV wider."]}, "run_times": {"this_property": ["HSE06 single point with band energies (9 atoms, 36 k-points, bands at 6 k-points, spin-polarised): 56 s on 16 vCPUs (Intel Xeon).", "r²SCAN+U+rVV10 single point with independent-particle optics (9 atoms, 150 k-points, 99 bands, k·p interpolation between the k-points, spin-polarised): 2.3 min on 16 vCPUs (Intel Xeon).", "r²SCAN+U+rVV10 single point with independent-particle optics (9 atoms, 150 k-points, 1 k-point for the optics, 29 empty bands, spin-polarised): 3.2 min on 16 vCPUs (Intel Xeon).", "Together these used 1.7 vCPU-hours."]}}